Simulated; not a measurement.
{"formula": "Y2MnRh4Ge3", "space_group": "P-4m2", "property": "relaxed structure and formation energy", "method": {"name": "r²SCAN", "program": "dft", "known_error": "On magnetic metals in our tests, it missed measured formation enthalpies by 0.08 eV per atom and volumes by 2% on average. Its competing phases and elements may have used any of our builds. Put on one zero, their energies agreed within 0.13 meV per atom in nine of ten, but about one magnetic run in fifty ended in another state."}, "notes": ["A learned potential took the relaxation's first steps, and DFT finished it. No distortion of lower symmetry was looked for, except any that an order of spins or orbitals brings, so the crystal may be unstable against one.", "The hull is built from a list of measured and predicted phases of these elements, in the same method. Most of those were relaxed by a learned potential and then loosely by DFT, which in a few left the potential's cell as it was.", "In our tests the cohesive energies of 22 transition metals missed by 0.4 eV per atom on average, and a compound carries its elements' errors in proportion.", "The states at the Fermi level are averaged over about 0.1 eV.", "A label such as Rh1 counts that element's sites, in the structure's order.", "The formation energy is relative to hcp Y (ferromagnetic in r²SCAN, unlike the real metal; the moments lower that metal by about 40 meV per Y atom), antiferromagnetic δ-Mn (lower in r²SCAN than its usual form), fcc Rh and diamond Ge.", "Our list of phases has no other structure of this formula, so none was compared.", "r²SCAN can give a metal moments that are too large, or that the real one lacks, and can choose the wrong order."], "structure": {"cell": {"a": 4.12, "c": 10.309}, "sites": [["Y", "2g", 0, 0.5, 0.2545], ["Mn", "1a", 0, 0, 0], ["Rh", "1c", 0.5, 0.5, 0.5], ["Rh", "1d", 0, 0, 0.5], ["Rh", "2g", 0, 0.5, 0.865], ["Ge", "1b", 0.5, 0.5, 0], ["Ge", "2g", 0, 0.5, 0.6307]], "relaxed_in": "r²SCAN", "before_relaxation": {"source": "a calculated one from the Alexandria database", "space_group": "P-4m2", "cell": {"a": 4.111, "c": 10.53}, "sites": [["Y", "2g", 0, 0.5, 0.2521], ["Mn", "1a", 0, 0, 0], ["Rh", "1c", 0.5, 0.5, 0.5], ["Rh", "1d", 0, 0, 0.5], ["Rh", "2g", 0, 0.5, 0.8607], ["Ge", "1b", 0.5, 0.5, 0], ["Ge", "2g", 0, 0.5, 0.6303]]}}, "values": {"formation_energy_eV_per_atom": -0.881, "energy_above_hull_meV_per_atom": 29, "cohesive_energy_eV_per_atom": 5.37, "band_gap_eV": 0.0, "states_at_fermi_level_per_eV_per_atom": 0.47, "unenhanced_sommerfeld_coefficient_mJ_per_K2_per_mol_of_atoms": 1.11, "density_g_per_cm3": 8.18, "volume_Å3_per_atom": 17.5, "magnetic_order": "antiferromagnetic", "kind_of_order_is_decided_in_this_method": true, "net_moment_μB_per_formula_unit": 0.0, "dimensions_of_bonding": 3, "is_polar": false, "nearest_neighbours_Å": {"Rh–Ge": 2.42, "Mn–Rh": 2.49, "Y–Ge": 3.14}, "neighbours": {"Y": "6 Ge (4 at 3.14 and 2 at 3.34 Å), 8 Rh (4 at 3.16 and 4 at 3.26 Å) and 2 Mn at 3.34 Å [1 more Ge at 3.88 Å]", "Mn": "4 Rh at 2.49 Å, 4 Ge at 2.91 Å and 4 Y at 3.34 Å [distorted cuboctahedron]", "Rh1 and Rh2": "4 Ge at 2.46 Å, 4 Rh at 2.91 Å and 4 Y at 3.26 Å", "Rh3": "3 Ge (1 at 2.42 and 2 at 2.49 Å), 2 Mn at 2.49 Å and 4 Y at 3.16 Å", "Ge1": "4 Rh at 2.49 Å, 4 Mn at 2.91 Å and 4 Y at 3.34 Å [distorted cuboctahedron]", "Ge2": "5 Rh (1 at 2.42 and 4 at 2.46 Å) and 4 Y at 3.14 Å"}, "shortest_distances_of_other_pairs_Å": {"Ge–Ge": 3.97}, "lowest_mixture_of_other_formulas": [{"formula": "Y4Rh7Ge6", "space_group": "Im-3m", "share_of_atoms": 0.85, "formation_energy_eV_per_atom": -1.001, "structure_is_by_analogy": true}, {"formula": "Mn2Rh", "space_group": "Cmcm", "share_of_atoms": 0.15, "formation_energy_eV_per_atom": -0.39, "structure_is_from": "Alexandria"}], "energy_above_that_mixture_meV_per_atom": 29}, "run_times": {"relaxation_and_ground_state": ["The learned potential PET-OMat, first guess at the structure, which DFT may not use (10 atoms): 8 s on 4 vCPUs (Intel Xeon).", "r²SCAN single point, 4 runs (10 atoms, spin-polarised): from 16 s (64 k-points) to 45 s (486 k-points) on 4 vCPUs (AMD EPYC), summing to 1.9 min.", "r²SCAN single point, 7 runs (spin-polarised): from 15 s (20 atoms, 128 k-points, light settings) to 47 s (40 atoms, 81 k-points, light settings) on 16 vCPUs (AMD EPYC), summing to 3.1 min.", "r²SCAN relaxation, 2 runs (spin-polarised, 5 steps): 20 s (10 atoms, 256 k-points) and 40 s (20 atoms, 147 k-points) on 16 vCPUs (AMD EPYC).", "r²SCAN single point with band energies (20 atoms, 243 k-points, bands at 65 k-points, spin-polarised): 60 s on 16 vCPUs (AMD EPYC).", "Together these used 90 vCPU-minutes."]}}